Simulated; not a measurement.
{"formula": "Sr3Mg2Cu2Sb4", "space_group": "P-3m1", "property": "surface energy and band edges", "of": {"face": "(1 0 -1 1)", "termination": "Cu, with Sb at 1.29 Å, Sr at 2.07 Å, Mg at 2.21 Å and Sb at 2.88 Å beneath it as cut"}, "method": {"name": "r²SCAN+rVV10 on a slab, with HSE06 for the band edges that are marked so", "program": "dft", "known_error": "In our tests on ten faces, ionisation energies were on average 0.4 eV off in HSE06 and 0.8 in r²SCAN, and up to 1.1 and 1.7 too low (MgO), and seven faces' affinities 0.3 and 0.4 eV off on average, and up to 0.9 and 1.2; the surface energy is untested."}, "notes": ["The cut isn't flat, but goes round some atoms.", "The slab is bare and stoichiometric. A learned potential (PET-OMat) chose its cut and starting positions, from which r²SCAN+rVV10 relaxed it, with its middle held. A reconstruction may have been missed.", "The remaining notes are on the crystal's structure and ground state.", "With spin–orbit coupling a gap in r²SCAN+rVV10 is usually too narrow, so it needn't be nearer the real one than the gap without."], "caution": "The crystal's structure or ground state is in some doubt; see the notes after the results.", "structure": {"cell": {"a": 4.58, "c": 16.632}, "sites": [["Sr", "1a", 0, 0, 0], ["Sr", "2c", 0, 0, 0.2612], ["Mg", "2d", "1/3", "2/3", 0.4408], ["Cu", "2d", "1/3", "2/3", 0.8687], ["Sb", "2d", "1/3", "2/3", 0.1305], ["Sb", "2d", "1/3", "2/3", 0.6158]], "relaxed_in": "r²SCAN+rVV10", "starting_structure": "a calculated one from the Alexandria database", "slab": {"atoms": 55, "thickness_A": 19.3, "surface_cell": {"a": 4.58, "b": 17.25, "gamma": 82.4}}}, "values": {"surface_energy_J_per_m2": 0.72, "ionisation_energy_eV": 3.44, "electron_affinity_eV": 2.98, "ionisation_energy_hse06_eV": 3.56, "electron_affinity_hse06_eV": 2.8, "gap_at_face_eV": 0.46, "tensile_surface_stress_averaged_over_directions_N_per_m": 0.1, "outer_atoms_move_out_from_slab_middle_A": {"Cu": -0.57}}, "ground_state": {"method": "r²SCAN+rVV10", "program": "dft", "energy_above_hull_meV_per_atom": 11, "magnetic_order": "none"}, "notes_on_the_results": {"notes": ["The cut breaks 7.7 Sr–Sb (3.34 to 3.42 Å), 2.6 Cu–Sb (2.64 Å) and 2.6 Mg–Sb (2.81 Å) bonds per nm², besides 10.2 Sr–Cu (3.42 to 3.43 Å) and 1.3 Mg–Mg (3.30 Å) contacts, for the two new faces together.", "The values leave out spin–orbit coupling, which takes the crystal's gap from 0.46 to 0.33 eV, and can move both band edges.", "The remaining notes are on the crystal's structure and ground state.", "In r²SCAN+rVV10, a gap as narrow as this crystal's is often half the real one, or less."]}, "run_times": {"this_property": ["The learned potential PET-OMat, first guess at the structure, which DFT may not use (11 atoms): 12 s on 4 vCPUs (AMD EPYC).", "The learned potential PET-OMat, screening and relaxations of candidate slabs, 4 runs (at most 128 atoms): from 32 s (1 face) to 5.2 min (13 faces) on 16 vCPUs (AMD EPYC), summing to 7.7 min.", "r²SCAN+rVV10 relaxation in a fixed cell (11 atoms, 25 k-points, cell with vacuum, 4 steps): 13 s on 4 vCPUs (AMD EPYC).", "r²SCAN+rVV10 relaxation in a fixed cell, 5 runs (cell with vacuum): from 13 s (22 atoms, 25 k-points, 2 steps) to 3.9 min (110 atoms, 6 k-points, 7 steps) on 16 vCPUs (AMD EPYC), summing to 7.4 min.", "r²SCAN+rVV10 single point, 5 runs (11 atoms): from 10 s (16 k-points, cell with vacuum) to 25 s (126 k-points) on 4 vCPUs (AMD EPYC), summing to 83 s.", "r²SCAN+rVV10 single point, 11 runs: from 10 s (22 atoms, 49 k-points, cell with vacuum) to 3.3 min (55 atoms, 48 k-points, cell with vacuum) on 16 vCPUs (AMD EPYC), summing to 12 min.", "r²SCAN+rVV10 single point with band energies, 3 runs (cell with vacuum): from 15 s (22 atoms, 49 k-points, bands at 12 k-points) to 6.7 min (110 atoms, 8 k-points, bands at 14 k-points) on 16 vCPUs (AMD EPYC), summing to 9.2 min.", "r²SCAN+rVV10 single point with band energies, 2 runs (11 atoms, bands at 1 k-point): 10 s (72 k-points) and 10 s (98 k-points) on 4 vCPUs (AMD EPYC).", "HSE06 single point (11 atoms, 72 k-points): 26 s on 16 vCPUs (AMD EPYC).", "HSE06 single point, 3 runs (cell with vacuum): from 14 s (11 atoms, 16 k-points) to 2.6 min (66 atoms, 2 k-points) on 16 vCPUs (AMD EPYC), summing to 4.8 min.", "Together these used 11 vCPU-hours.", "These runs were for 4 cuts of its faces together."]}}